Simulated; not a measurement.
{"formula": "Co3Au2Ga8", "space_group": "Cmmm", "property": "magnetic ground state among collinear orders", "method": {"name": "r²SCAN", "program": "dft", "known_error": "On metals of V to Ni other than oxides and halides in our tests, it told rightly whether a magnet has a net moment or is an antiferromagnet in 82 of 96, made strong magnets' net moments 14% too large on average, and gave moments to 13 of 22 that have no magnetic order. Its competing phases and elements may have used any of our builds. Put on one zero, their energies agreed within 0.13 meV per atom in nine of ten, but about one magnetic run in fifty ended in another state."}, "notes": ["The moments are spins alone, and a site's is that within a sphere whose radius is about 0.4 of its atom's shortest bond.", "A label such as Co1 counts that element's sites, in the structure's order.", "The values with spin–orbit coupling rest on a further run, with no atom moved and the spins started along c. All the others leave it out.", "r²SCAN puts the magnetic metals Cr, Fe and Co too low in energy beside many of their compounds, so one that has been made can seem unstable, most of all where that element is among its competing phases.", "Plain r²SCAN's moments in the antiferromagnetic metals that we tested were about right where the measured ones are large, but 1 to 2 μB too high where those are about 2 μB or less. Plain r²SCAN also gives moments, small or large, to many metals that have no magnetic order."], "caution": "Some of these results are doubtful; see the notes after them.", "values": {"magnetic_order": "antiferromagnetic", "kind_of_order_is_decided_in_this_method": true, "net_moment_μB_per_formula_unit": 0.0, "site_moments_μB": {"Co1": [0.87, -0.87]}, "with_spin_orbit": {"sizes_of_spin_moments_μB": {"Co": {"from": 0.0, "to": 0.91}}}, "without_it_on_the_same_k_points": {"sizes_of_spin_moments_μB": {"Co": {"from": 0.0, "to": 0.9}}}, "list_of_orders": [{"order": "the ground state's order (spins opposed in all of the Co1–Co1 pairs at 4.01 Å and half at 7.46 Å)", "energy_meV_per_magnetic_atom": -19.3}, {"order": "spins opposed in all of the Co1–Co1 pairs at 4.01 Å and all at 7.46 Å", "energy_meV_per_magnetic_atom": -17.9}, {"order": "spins opposed in all of the Co1–Co1 pairs at 4.01 Å and none at 7.46 Å", "energy_meV_per_magnetic_atom": -4.9}, {"order": "spins opposed in none of the Co1–Co1 pairs at 4.01 Å and half at 7.46 Å", "energy_meV_per_magnetic_atom": -0.9}, {"order": "parallel spins", "energy_meV_per_magnetic_atom": 0}]}, "structure": {"cell": {"a": 7.969, "b": 12.633, "c": 4.003}, "sites": [["Co", "2a", 0, 0, 0], ["Co", "4h", 0.24, 0, 0.5], ["Au", "4i", 0, 0.2518, 0], ["Ga", "4j", 0, 0.1176, 0.5], ["Ga", "4j", 0, 0.3959, 0.5], ["Ga", "8p", 0.241, 0.391, 0]], "relaxed_in": "r²SCAN", "starting_structure": "a calculated one from the Alexandria database"}, "ground_state": {"method": "r²SCAN", "program": "dft", "energy_above_hull_meV_per_atom": 40}, "notes_on_the_results": {"notes": ["By their coarse meshes of k-points, the list's energies can be several meV off.", "Spins are opposed in all of the Co1–Co1 pairs at 4.00 Å. The spins form alternating (111) layers, 3.4 Å apart.", "This is the lowest state found from seven collinear starts. The list's distances and energies, per magnetic atom, are from rougher runs with fewer k-points, on the structure relaxed from parallel spins. With the two compared states relaxed and with the full k-points, this state lies 20 meV per magnetic atom below parallel spins. The list leaves out further states, from +9.2 up. The atoms that count as magnetic here are 1/3 of the Co."]}}